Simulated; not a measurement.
{"formula": "KEuCr2O8", "space_group": "C2/m", "property": "band gap and magnetic moments under pressure", "method": {"name": "r²SCAN, from cells of slightly less and more volume with the shape and atoms relaxed, at 0 K", "program": "dft", "known_error": "In our tests of r²SCAN on nine mostly stiff crystals without moments, the gap's dE/d ln V was on average 1.0 eV from the measured one and its dE/dP 7 meV per GPa, though a soft crystal's error per GPa can be many times that, and those tests say nothing of a magnet's slopes."}, "notes": ["The remaining notes are on the crystal's structure and ground state.", "r²SCAN puts Eu's filled 4f levels too high, which narrows the gap of a compound of divalent Eu or closes it, and its volume can be 5% too small. It also binds trivalent Eu too weakly, by about 0.6 eV for each Eu atom beyond its usual error, in our test against measurement.", "Beside the open 4f shell of trivalent Ce, Eu or Yb, the gap in r²SCAN usually opens at the 4f levels, and was 4 to 8 times too narrow in our tests on five oxides.", "r²SCAN can choose the wrong magnetic order, or give one to a crystal that really has none."], "caution": "Some of these results are doubtful; see the notes after them.", "structure": {"cell": {"a": 8.933, "b": 5.834, "c": 8.062, "beta": 92.2}, "sites": [["K", "2a", 0, 0, 0], ["Eu", "2c", 0, 0, 0.5], ["Cr", "4i", 0.3776, 0, 0.7267], ["O", "4i", 0.2509, 0, 0.5732], ["O", "4i", 0.3012, 0, 0.9023], ["O", "8j", 0.0181, 0.2659, 0.2893]], "relaxed_in": "r²SCAN", "starting_structure": "a guess, made by putting other elements into another crystal's structure, and relaxing or resizing it with learned potentials"}, "values": {"gap_slope_with_pressure_meV_per_GPa": 14.5, "gap_slope_with_log_volume_eV": -0.22, "least_direct_gap_slope_with_log_volume_eV": -0.51, "log_moment_slope_with_log_volume": -0.01, "hydrostatic_bulk_modulus_GPa": 15.3}, "ground_state": {"method": "r²SCAN", "program": "dft", "energy_above_hull_meV_per_atom": 1, "band_gap_eV": 0.68, "magnetic_order": "ferromagnetic", "kind_of_order_is_decided_in_this_method": false}, "notes_on_the_results": {"notes": ["With 2% less and more volume (steps of 0.02 in ln V), and the shape and atoms relaxed, in the same magnetic order, the pressure changes by +0.31 and −0.30 GPa, which is a bulk modulus of 15.3 GPa. Each 1% of volume changes a by 0.70%, b by 0.08% and c by 0.20%, and the angles too.", "The r²SCAN gap changes by +3 meV when squeezed and by −6 meV when stretched, so dE/d ln V is −0.22 eV and dE/dP is 14.5 meV per GPa. The two sides differ, so that slope is rough.", "The least direct gap changes by +10 meV when squeezed and by −11 meV when stretched, so its dE/d ln V is −0.51 eV and its dE/dP is 33.6 meV per GPa.", "The integral of the spin density's size, which is 0.53 μB per atom, changes by +0.02% when squeezed and by −0.01% when stretched, so d ln m/d ln V is −0.01. The net moment doesn't change.", "A slope of under 1 eV in the volume is within the method's error, so even its sign is unsure.", "The remaining notes are on the crystal's structure and ground state.", "The crystal's relaxation began in space group P-3 with 12 atoms in the primitive cell, and didn't keep that symmetry.", "Its Eu has a moment of about 6 μB, which marks it as trivalent, or nearly so. The real trivalent ion has no moment in its ground state, since its orbital moment, which is left out here, cancels its spin. r²SCAN also puts its one empty majority-spin 4f level at or just above the Fermi level, which closes any real gap or makes it far too narrow.", "The magnetic order is undecided, since an order that lay near or below parallel spins in rougher runs has no final run on this structure."]}, "run_times": {"this_property": ["r²SCAN relaxation in a fixed cell, 9 runs (24 atoms, 96 k-points, spin-polarised): from 61 s (1 step) to 3.4 min (6 steps) on 16 vCPUs, summing to 20 min.", "r²SCAN single point, 2 runs (12 atoms, 196 k-points, spin-polarised): 26 to 32 s each on 16 vCPUs (Intel Xeon).", "r²SCAN single point with band energies, 3 runs (12 atoms, 196 k-points, bands at 95 k-points, spin-polarised): 23 to 38 s each on 16 vCPUs (Intel Xeon), summing to 91 s.", "Together these used 6.1 vCPU-hours."]}}